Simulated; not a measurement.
{"formula": "Mg6PdCd2", "space_group": "P-62m", "property": "orbital make-up of the electronic states", "method": {"name": "r²SCAN, with Löwdin's projections of the states", "program": "our DFT code", "known_error": "In our tests on 61 crystals, our DFT code and VASP agreed within 0.05 eV on a centre and 1 point on a share nine times in ten, but another choice of orbitals often changes a share by 10 to 60% of itself, and typically moves a centre by 0.1 eV, or by 0.3 for an early metal's d and 0.7 for a metal's p."}, "notes": ["Our DFT code projects the states on free atoms' orbitals, made orthogonal by Löwdin's method, and our own script averages over energy, so counts and shares are approximate.", "A shell's centre is the mean energy of the middle 80% of its filled states, over all its element's atoms, and its marks are the means around their 10% and 90% points. Its count includes its share of the bonds, so a formally empty shell has one too.", "In our tests against measurement (in arXiv:1505.05245 and arXiv:2007.11150), r²SCAN put the d states of Zn and Cd 1.6 to 3.2 eV too high.", "Energies are from the Fermi level, and states are counted down to −12 eV, or −17 for Cd 4d. A shell may have gaps between its marks, so its centre is a mean and needn't be a level. Weight in a distant band can pull a mark far out, and the centre too.", "Densities of states are of both spins, and are converged to about 5%, except beside narrow peaks and in dips. Those at the Fermi level are averaged over about 0.1 eV, so beside a steep edge they take in its tail."], "caution": "Some of these results are doubtful; see the notes after them.", "structure": {"cell": {"a": 8.075, "c": 3.238}, "sites": [["Mg", "3f", 0.3693, 0, 0], ["Mg", "3g", 0.7343, 0, 0.5], ["Pd", "1a", 0, 0, 0], ["Cd", "2d", "1/3", "2/3", 0.5]], "relaxed_in": "r²SCAN", "starting_structure": "a calculated one from the Open Quantum Materials Database"}, "values": {"filled_shells": {"Pd 4d": {"electrons_per_atom": 9.7, "centre_eV": -3.24, "lower_mark_eV": -4.0, "upper_mark_eV": -2.3}, "Cd 4d": {"electrons_per_atom": 10.0, "centre_eV": -9.27, "lower_mark_eV": -9.4, "upper_mark_eV": -9.1}}, "states_at_the_fermi_level_per_eV_per_atom": 0.34, "mean_states_per_eV_per_atom_in_ranges_from_the_fermi_level": {"−1.5 to 0 eV": 0.36, "−0.3 to 0 eV": 0.36, "0 to 0.3 eV": 0.26, "0 to 1.5 eV": 0.32}, "shares_at_the_fermi_level_percent": {"Pd 4d": 3, "the rest": 96}, "states_at_the_fermi_level_per_eV_per_atom_of_its_element": {"Pd 4d": 0.1, "Cd 4d": 0.004}}, "ground_state": {"method": "r²SCAN", "program": "our DFT code", "energy_above_hull_meV_per_atom": 0, "magnetic_order": "none"}, "notes_on_the_results": {"notes": ["Within 1.5 eV of the Fermi level the density of states, per eV and atom and averaged over about 0.1 eV, is highest (0.44) at the upper end of that range. Within 1.5 eV of the Fermi level it is lowest (0.24) at +0.20 eV.", "The rest of the states lies in shells that aren't named, such as most elements' outer s, or in no orbital, as between the atoms. At the Fermi level it is so large that the named shells are a poor description. Most metals' empty p shells aren't projected on, so their neighbours' counts and shares take in part of that weight."]}, "run_times": {"this_property": ["Our DFT code, r²SCAN single point with density of states (9 atoms, 275 k-points, 2,000-point k-mesh for the density of states): 22 s on 16 vCPUs (Intel Xeon)."]}}